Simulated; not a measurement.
{"formula": "Sr5Cr3F19", "space_group": "P1", "property": "Bader charges", "method": {"name": "r²SCAN+U (U = 1 eV on Cr), with Bader's analysis of the density", "program": "our DFT code", "known_error": "In our tests on over 100 crystals, our DFT code's and VASP's mean charges of an element differed by 0.01 e in the median, and by about 0.3 e at most, in perchlorates, where our DFT code's match a calculation with all the electrons."}, "notes": ["Sites are numbered by element in the order of the structure's list, and are given only where an element's atoms differ by 0.05 e or more.", "A Bader charge is not an oxidation state: in a salt it's usually smaller, and in an alloy it also counts how the atoms share the space.", "Our own script averages the atoms' charges, and gives any maximum of the density on a bond between two like atoms of a non-metal or metalloid to those atoms.", "The remaining notes are on the crystal's structure and ground state.", "In our tests on five chlorides and bromides, the gap in r²SCAN with a U was up to 1.5 eV too narrow. We have tested no fluoride, whose gap may be several eV too narrow.", "r²SCAN+U can choose the wrong magnetic order, or give one to a crystal that really has none."], "caution": "The crystal's structure or ground state is in some doubt; see the notes after the results.", "values": {"mean_charges_e": {"Sr": 1.75, "Cr": 2.05, "F": -0.78}, "charges_of_unlike_sites_e": {"F1": -0.78, "F2": -0.78, "F3": -0.75, "F4": -0.84, "F5": -0.79, "F6": -0.78, "F7": -0.78, "F8": -0.79, "F9": -0.79, "F10": -0.74, "F11": -0.79, "F12": -0.78, "F13": -0.77, "F14": -0.78, "F15": -0.84, "F16": -0.78, "F17": -0.78, "F18": -0.78, "F19": -0.79, "F20": -0.78, "F21": -0.76, "F22": -0.77, "F23": -0.76, "F24": -0.78, "F25": -0.78, "F26": -0.85, "F27": -0.79, "F28": -0.78, "F29": -0.78, "F30": -0.85, "F31": -0.76, "F32": -0.79, "F33": -0.77, "F34": -0.78, "F35": -0.78, "F36": -0.78, "F37": -0.77, "F38": -0.78}, "mean_basin_volumes_Å3": {"Sr": 16.7, "Cr": 7.5, "F": 13.9}}, "structure": {"cell": {"a": 7.249, "b": 10.623, "c": 10.745, "alpha": 84.03, "beta": 71.96, "gamma": 70.05}, "sites": [["Sr", "1a", 0, 0, 0], ["Sr", "1a", 0.004, 0.6861, 0.7982], ["Sr", "1a", 0.1717, 0.8457, 0.3097], ["Sr", "1a", 0.3394, 0.1856, 0.6421], ["Sr", "1a", 0.5084, 0.3482, 0.1443], ["Sr", "1a", 0.5276, 1.0331, 0.9359], ["Sr", "1a", 0.5521, 0.7901, 0.6234], ["Sr", "1a", 0.6923, 0.3593, 0.7486], ["Sr", "1a", 0.8104, 0.6884, 0.1912], ["Sr", "1a", 0.9738, 0.248, 0.3018], ["Cr", "1a", 0.0289, 0.5264, 0.4629], ["Cr", "1a", 0.0964, 0.3517, 0.9526], ["Cr", "1a", 0.4135, 0.6865, 0.9899], ["Cr", "1a", 0.5231, 0.5145, 0.4771], ["Cr", "1a", 0.5735, 0.0376, 0.304], ["Cr", "1a", 0.9412, 1.0052, 0.6278], ["F", "1a", -0.0464, 0.0474, 0.4496], ["F", "1a", 0.0154, 0.1578, 0.6448], ["F", "1a", 0.1546, 0.3649, 0.5308], ["F", "1a", 0.1109, 0.0555, 0.1755], ["F", "1a", 0.1706, 0.6936, 0.1323], ["F", "1a", 0.2108, 0.8805, 0.5692], ["F", "1a", 0.1748, 0.169, 0.904], ["F", "1a", 0.1267, 0.4542, 0.2894], ["F", "1a", 0.2542, 0.2874, 0.075], ["F", "1a", 0.2565, 0.587, 0.4473], ["F", "1a", 0.2512, 0.7489, 0.8706], ["F", "1a", 0.3486, 0.8686, 0.0314], ["F", "1a", 0.3059, 0.1625, 0.345], ["F", "1a", 0.3351, 0.3541, 0.8136], ["F", "1a", 0.4022, 0.9723, 0.7668], ["F", "1a", 0.4868, 0.8956, 0.273], ["F", "1a", 0.5451, 0.9955, 0.4845], ["F", "1a", 0.4841, 0.5004, 0.9526], ["F", "1a", 0.4231, 0.5844, 0.6519], ["F", "1a", 0.5486, 0.6378, 0.1226], ["F", "1a", 0.5489, 0.681, 0.4143], ["F", "1a", 0.5392, 0.3424, 0.5488], ["F", "1a", 0.6426, 0.4466, 0.3061], ["F", "1a", 0.6412, 0.7034, 0.8499], ["F", "1a", 0.6079, 0.0863, 0.1256], ["F", "1a", 0.7084, 0.2099, 0.9278], ["F", "1a", 0.6634, 0.1242, 0.7006], ["F", "1a", 0.6648, 0.1853, 0.3095], ["F", "1a", 0.8512, 0.8556, 0.628], ["F", "1a", 0.8046, 0.8314, 0.0025], ["F", "1a", 0.8023, 0.456, 0.4907], ["F", "1a", 0.8496, 0.9129, 0.2416], ["F", "1a", 0.8912, 0.5962, 0.6328], ["F", "1a", 0.9302, 0.9537, 0.8035], ["F", "1a", 0.8723, 0.3251, 0.0892], ["F", "1a", 0.9093, 0.6992, 0.3978], ["F", "1a", 0.954, 0.4026, 0.8245], ["F", "1a", 1.0189, 0.5373, -0.0055]], "relaxed_in": "r²SCAN+U (U = 1 eV on Cr)", "starting_structure": "a calculated one from the Materials Project"}, "ground_state": {"method": "r²SCAN+U", "program": "our DFT code", "energy_above_hull_meV_per_atom": 4, "magnetic_order": "ferromagnetic", "kind_of_order_is_decided_in_this_method": false}, "notes_on_the_results": {"notes": ["The remaining notes are on the crystal's structure and ground state.", "The crystal's relaxation moved far from the starting structure.", "The magnetic order is undecided, since the lowest states are too close to rank with confidence."]}, "run_times": {"this_property": ["Our DFT code, r²SCAN+U single point with Bader charges (54 atoms, 60 k-points, spin-polarised): 7.3 min on 16 vCPUs (AMD EPYC)."]}}